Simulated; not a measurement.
{"formula": "ScZr12Zn3", "space_group": "P4/mmm", "property": "orbital make-up of the electronic states", "method": {"name": "r²SCAN, with Löwdin's projections of the states", "program": "our DFT code", "known_error": "In our tests on 61 crystals, our DFT code and VASP agreed within 0.05 eV on a centre and 1 point on a share nine times in ten, but another choice of orbitals often changes a share by 10 to 60% of itself, and typically moves a centre by 0.1 eV, or by 0.3 for an early metal's d and 0.7 for a metal's p."}, "notes": ["Our DFT code projects the states on free atoms' orbitals, made orthogonal by Löwdin's method, and our own script averages over energy, so counts and shares are approximate.", "A shell's centre is the mean energy of the middle 80% of its filled states, over all its element's atoms, and its marks are the means around their 10% and 90% points. Its count includes its share of the bonds, so a formally empty shell has one too.", "In our tests against measurement (in arXiv:1505.05245 and arXiv:2007.11150), r²SCAN put the d states of Zn and Cd 1.6 to 3.2 eV too high.", "Energies are from the Fermi level, and states are counted down to −17 eV. A shell may have gaps between its marks, so its centre is a mean and needn't be a level. Weight in a distant band can pull a mark far out, and the centre too.", "Densities of states are of both spins, and are converged to about 5%, except beside narrow peaks and in dips. Those at the Fermi level are averaged over about 0.1 eV, so beside a steep edge they take in its tail.", "The rest of the states lies in shells that aren't named, such as most elements' outer s, or in no orbital, as between the atoms. Most metals' empty p shells aren't projected on, so their neighbours' counts and shares take in part of that weight.", "The d shell of Sc is wide enough to take in part of the neighbours' states, so its weight in the filled states and at the Fermi level can be too high."], "structure": {"cell": {"a": 4.391, "c": 17.603}, "sites": [["Sc", "1a", 0, 0, 0], ["Zr", "1c", 0.5, 0.5, 0], ["Zr", "1d", 0.5, 0.5, 0.5], ["Zr", "2h", 0.5, 0.5, 0.2576], ["Zr", "4i", 0, 0.5, 0.1322], ["Zr", "4i", 0, 0.5, 0.378], ["Zn", "1b", 0, 0, 0.5], ["Zn", "2g", 0, 0, 0.2567]], "relaxed_in": "r²SCAN", "starting_structure": "a calculated one from the Alexandria database"}, "values": {"filled_shells": {"Sc 3d": {"electrons_per_atom": 1.8, "centre_eV": -1.2, "lower_mark_eV": -2.3, "upper_mark_eV": -0.3}, "Zr 4d": {"electrons_per_atom": 3.3, "centre_eV": -1.31, "lower_mark_eV": -3.1, "upper_mark_eV": -0.3}, "Zn 3d": {"electrons_per_atom": 9.9, "centre_eV": -6.77, "lower_mark_eV": -6.8, "upper_mark_eV": -6.7}}, "states_at_the_fermi_level_per_eV_per_atom": 0.95, "mean_states_per_eV_per_atom_in_ranges_from_the_fermi_level": {"−1.5 to 0 eV": 1.22, "−0.3 to 0 eV": 1.04, "0 to 0.3 eV": 0.89, "0 to 1.5 eV": 1.03}, "shares_at_the_fermi_level_percent": {"Zr 4d": 78, "Sc 3d": 5, "the rest": 17}, "states_at_the_fermi_level_per_eV_per_atom_of_its_element": {"Sc 3d": 0.81, "Zr 4d": 0.99, "Zn 3d": 0.013}}, "ground_state": {"method": "r²SCAN", "program": "our DFT code", "energy_above_hull_meV_per_atom": 61, "magnetic_order": "none"}, "notes_on_the_results": {"notes": ["Within 1.5 eV of the Fermi level the density of states, per eV and atom and averaged over about 0.1 eV, is highest (1.39) at −1.30 eV. Within 1.5 eV of the Fermi level it is lowest (0.76) at the upper end of that range."]}, "run_times": {"this_property": ["Our DFT code, r²SCAN single point with density of states (16 atoms, 192 k-points, 900-point k-mesh for the density of states): 45 s on 16 vCPUs (Intel Xeon)."]}}